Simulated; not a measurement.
{"formula": "Ni2RhPt", "space_group": "I4/mmm", "property": "electric field gradients and quadrupole couplings", "method": {"name": "r²SCAN", "program": "dft", "known_error": "These runs use the DFT code's usual PAW data, as the ground state did."}, "notes": ["The gradients are for atoms at rest. Vzz is the tensor's principal value of largest size.", "Spin–orbit coupling is left out, which can move the gradients at and beside Pt. In our tests it moved some heavy elements' by next to nothing, and Bi's in Bi₂Se₃ by over half.", "We haven't compared a gradient at Pt with measurement, so the known error doesn't cover it.", "The gradients are those of the magnetic state, whose order, uneven filling of the orbitals or slight distortion can give a site a gradient or an asymmetry that the structure's symmetry forbids. Where it makes a site's atoms differ, the largest is given.", "The remaining notes are on the crystal's structure and ground state.", "The magnetic orders were compared without spin–orbit coupling, which is strong on Rh, and can change which is lowest.", "r²SCAN can give a metal moments that are too large, or that the real one lacks, and can choose the wrong order."], "caution": "Some of these results are doubtful; see the notes after them.", "values": {"sites": {"Ni": {"Vzz_1e21_V_per_m2": null}, "Rh": {"Vzz_1e21_V_per_m2": 1.04, "asymmetry": 0.0}, "Pt": {"Vzz_1e21_V_per_m2": 2.79, "asymmetry": 0.0, "Vzz_axis": "along c"}}}, "structure": {"cell": {"a": 3.773, "c": 7.177}, "sites": [["Ni", "4d", 0, 0.5, 0.25], ["Rh", "2a", 0, 0, 0], ["Pt", "2b", 0, 0, 0.5]], "relaxed_in": "r²SCAN", "starting_structure": "a calculated one from the Alexandria database"}, "ground_state": {"method": "r²SCAN", "program": "dft", "energy_above_hull_meV_per_atom": 23, "magnetic_order": "ferromagnetic"}, "notes_on_the_results": {"notes": ["In 10²¹ V/m², Vzz comes out as −0.13 (asymmetry 0.00) at Ni. That isn't given as a value, since it changes much with the k-points.", "By Löwdin's projections in the DFT code, Pt's d orbitals hold 9.00 electrons, and dxy + dx²−y² − (dxz + dyz)/2 − dz² is −0.08, with z along the axis of Vzz. These counts move charge from anions to cations, so they compare only between sites with like neighbours, and to about 0.03 electron. A positive imbalance makes Vzz more positive, but uneven p orbitals, which aren't counted, often outweigh it.", "The gradient at Pt is what is left of large parts that cancel.", "At Rh, a coarser mesh of k-points may change the gradient by up to a quarter, or by 0.04 × 10²¹ V/m² where it is small."]}, "run_times": {"this_property": ["r²SCAN single point with electric field gradients (4 atoms, 21,296 k-points, spin-polarised): 50 s on 16 vCPUs (Intel Xeon).", "r²SCAN single point with electric field gradients on a coarser k-mesh as a check (4 atoms, 7,776 k-points, spin-polarised): 3.2 min on 4 vCPUs (Intel Xeon).", "r²SCAN single point (4 atoms, 4,500 k-points, spin-polarised): 2.4 min on 4 vCPUs (Intel Xeon).", "Together these used 35 vCPU-minutes."]}}